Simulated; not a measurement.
{"formula": "La2Ir3In5", "space_group": "Cmc2_1", "property": "relaxed structure and formation energy", "method": {"name": "r²SCAN", "program": "dft", "known_error": "On alloys and other crystals with few anions or none in our tests, it missed measured formation enthalpies by 0.05 eV per atom and volumes by 1.5% on average. Its competing phases and elements may have used any of our builds. Put on one zero, their energies agreed within 0.13 meV per atom in nine of ten, but about one magnetic run in fifty ended in another state."}, "notes": ["A learned potential took the relaxation's first steps, and DFT finished it. No distortion of lower symmetry was looked for, except any that an order of spins or orbitals brings, so the crystal may be unstable against one.", "The values with spin–orbit coupling rest on a further run, with no atom moved. All the others leave it out.", "The hull is built from a list of measured and predicted phases of these elements, in the same method. Most of those were relaxed by a learned potential and then loosely by DFT, which in a few left the potential's cell as it was.", "In our tests the cohesive energies of 22 transition metals missed by 0.4 eV per atom on average, and a compound carries its elements' errors in proportion.", "The states at the Fermi level are averaged over about 0.1 eV.", "A label such as La1 counts that element's sites, in the structure's order.", "The formation energy is relative to double hcp La, fcc Ir and tetragonal In.", "Our list of phases has no other structure of this formula, so none was compared."], "structure": {"cell": {"a": 4.513, "b": 26.628, "c": 7.443}, "sites": [["La", "4a", 0, 0.0278, 0], ["La", "4a", 0, 0.3246, 0.1009], ["Ir", "4a", 0, 0.1099, 0.7661], ["Ir", "4a", 0, 0.2684, 0.6077], ["Ir", "4a", 0, 0.4539, 0.7875], ["In", "4a", 0, 0.0977, 0.3893], ["In", "4a", 0, 0.2067, 0.9073], ["In", "4a", 0, 0.2098, 0.3039], ["In", "4a", 0, 0.3713, 0.5485], ["In", "4a", 0, 0.4475, 0.1686]], "relaxed_in": "r²SCAN", "before_relaxation": {"source": "a calculated one from the Alexandria database", "space_group": "Cmc2_1", "cell": {"a": 4.53, "b": 26.846, "c": 7.467}, "sites": [["La", "4a", 0, 0.027, 0], ["La", "4a", 0, 0.3244, 0.1035], ["Ir", "4a", 0, 0.1105, 0.768], ["Ir", "4a", 0, 0.2687, 0.6095], ["Ir", "4a", 0, 0.4554, 0.7876], ["In", "4a", 0, 0.098, 0.388], ["In", "4a", 0, 0.2069, 0.9088], ["In", "4a", 0, 0.2093, 0.3065], ["In", "4a", 0, 0.3719, 0.5499], ["In", "4a", 0, 0.4467, 0.1704]]}}, "values": {"formation_energy_eV_per_atom": -0.599, "energy_above_hull_meV_per_atom": 29, "cohesive_energy_eV_per_atom": 4.72, "band_gap_eV": 0.0, "states_at_fermi_level_per_eV_per_atom": 0.52, "unenhanced_sommerfeld_coefficient_mJ_per_K2_per_mol_of_atoms": 1.22, "density_g_per_cm3": 10.61, "volume_Å3_per_atom": 22.36, "magnetic_order": "none", "formation_energy_with_spin_orbit_eV_per_atom": -0.59, "band_gap_with_spin_orbit_eV": 0.0, "states_at_fermi_level_with_spin_orbit_per_eV_per_atom": 0.53, "dimensions_of_bonding": 3, "is_polar": true, "nearest_neighbours_Å": {"Ir–In": 2.75, "La–Ir": 2.79}, "neighbours": {"La1": "5 Ir (1 at 2.79, 2 at 3.15 and 2 at 3.39 Å), 8 In at 3.35 to 3.53 Å and 2 La at 4.01 Å", "La2": "4 Ir (2 at 3.10 and 2 at 3.35 Å) and 10 In at 3.29 to 3.56 Å", "Ir1": "6 In (1 at 2.78, 3 at 2.82 and 2 at 3.12 Å) and 3 La (1 at 2.79 and 2 at 3.10 Å)", "Ir2": "7 In (3 at 2.75, 1 at 2.77 and 3 at 2.78 Å) and 2 La at 3.35 Å", "Ir3": "5 In at 2.75 to 2.84 Å and 4 La (2 at 3.15 and 2 at 3.39 Å)", "In1": "3 Ir (2 at 2.75 and 1 at 2.82 Å), 5 In (1 at 3.05, 2 at 3.30 and 2 at 3.49 Å) and 4 La at 3.44 Å", "In2": "4 Ir (1 at 2.77 and 3 at 2.78 Å), 5 In (1 at 2.95, 2 at 3.24 and 2 at 3.26 Å) and 3 La (2 at 3.31 and 1 at 3.46 Å)", "In3": "3 Ir at 2.75 Å, 4 In (1 at 2.95, 1 at 3.05 and 2 at 3.26 Å) and 3 La (2 at 3.29 and 1 at 3.41 Å)", "In4": "4 Ir (1 at 2.78, 1 at 2.83 and 2 at 3.12 Å), 5 In (2 at 3.24, 1 at 3.48 and 2 at 3.49 Å) and 3 La (2 at 3.53 and 1 at 3.56 Å)", "In5": "4 Ir (1 at 2.77, 2 at 2.82 and 1 at 2.84 Å), 3 In (2 at 3.30 and 1 at 3.48 Å) and 5 La (1 at 3.31, 2 at 3.35 and 2 at 3.41 Å)"}, "lowest_mixture_of_other_formulas": [{"formula": "La5Ir6In11", "space_group": "Cmmm", "share_of_atoms": 0.81, "formation_energy_eV_per_atom": -0.68, "structure_is_by_analogy": true}, {"formula": "IrIn2", "space_group": "Fm-3m", "share_of_atoms": 0.142, "formation_energy_eV_per_atom": -0.282, "structure_is_from": "Alexandria"}, {"formula": "LaIr2", "space_group": "Fd-3m", "share_of_atoms": 0.047, "formation_energy_eV_per_atom": -0.781, "structure_is_from": "the Materials Project"}], "energy_above_that_mixture_meV_per_atom": 29}, "notes_on_the_results": {"notes": ["The relaxed crystal is itself among the listed phases, one from Alexandria.", "No lower state came from starting with parallel or opposed spins."]}, "run_times": {"relaxation_and_ground_state": ["The learned potential PET-MAD, first guess at the structure, which DFT may not use (20 atoms): 11 s on 4 vCPUs (Intel Xeon).", "r²SCAN single point, 2 runs (20 atoms): 35 s (80 k-points, light settings) and 41 s (20 k-points, spin-polarised) on 4 vCPUs (AMD EPYC).", "r²SCAN single point, 10 runs (20 atoms): from 21 s to 56 s (both of those: 80 k-points, spin-polarised, light settings) on 16 vCPUs, summing to 4.8 min.", "r²SCAN relaxation (20 atoms, 135 k-points, 5 steps): 86 s on 16 vCPUs (Intel Xeon).", "r²SCAN single point with band energies (20 atoms, 120 k-points, bands at 118 k-points): 50 s on 16 vCPUs (AMD EPYC).", "r²SCAN single point with density of states (20 atoms, 80 k-points, 640-point k-mesh for the density of states): 53 s on 16 vCPUs (AMD EPYC).", "r²SCAN+SOC single point with density of states (20 atoms, 80 k-points, 640-point k-mesh for the density of states): 3.2 min on 16 vCPUs (Intel Xeon).", "Together these used 3.1 vCPU-hours."]}}